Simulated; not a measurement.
{"formula": "Ag7TaS6", "space_group": "Cm", "property": "orbital make-up of the electronic states", "method": {"name": "r²SCAN, with Löwdin's projections of the states", "program": "our DFT code", "known_error": "In our tests on 61 crystals, our DFT code and VASP agreed within 0.05 eV on a centre and 1 point on a share nine times in ten, but another choice of orbitals often changes a share by 10 to 60% of itself, and typically moves a centre by 0.1 eV, or by 0.3 for an early metal's d and 0.7 for a metal's p."}, "notes": ["Our DFT code projects the states on free atoms' orbitals, made orthogonal by Löwdin's method, and our own script averages over energy, so counts and shares are approximate.", "A shell's centre is the mean energy of the middle 80% of its filled states, over all its element's atoms, and its marks are the means around their 10% and 90% points. Its count includes its share of the bonds, so a formally empty shell has one too.", "Energies are from the valence-band top, and states are counted down to −12 eV, or −17 for Ta 5d and S 3p. A shell may have gaps between its marks, so its centre is a mean and needn't be a level. Weight in a distant band can pull a mark far out, and the centre too.", "The shares of the highest filled and the lowest empty state are means over any states that are degenerate with them. Those within 0.3 eV can differ, since a flatter band nearby can outweigh that state.", "These states are calculated without spin–orbit coupling, which would split Ta 5d.", "The remaining notes are on the crystal's structure and ground state.", "r²SCAN puts Cu's and Ag's filled d levels too high, so such a compound's gap is typically 0.6 to 1.1 eV too narrow, and can close."], "caution": "Some of these results are doubtful; see the notes after them.", "structure": {"cell": {"a": 13.095, "b": 7.384, "c": 7.445, "beta": 123.95}, "sites": [["Ag", "2a", 0, 0, 0], ["Ag", "4b", 0.0056, 0.2128, 0.3476], ["Ag", "4b", 0.15, 0.229, 0.8119], ["Ag", "4b", 0.2907, 0.2917, 0.6239], ["Ta", "2a", 0.52, 0, 0.0675], ["S", "2a", 0.382, 0, 0.1656], ["S", "2a", 0.4154, 0, 0.699], ["S", "2a", 0.7799, 0, 0.8889], ["S", "2a", 0.9891, 0, 0.5936], ["S", "4b", 0.1535, 0.2569, 0.2059]], "relaxed_in": "r²SCAN", "starting_structure": "a calculated one from the Alexandria database"}, "values": {"filled_shells": {"Ag 4d": {"electrons_per_atom": 9.8, "centre_eV": -3.57, "lower_mark_eV": -4.9, "upper_mark_eV": -2.0}, "Ta 5d": {"electrons_per_atom": 3.7, "centre_eV": null, "lower_mark_eV": null, "upper_mark_eV": -1.6}, "S 3p": {"electrons_per_atom": 4.8, "centre_eV": -3.05, "lower_mark_eV": -5.3, "upper_mark_eV": -0.7}}, "shares_within_0.3_eV_of_the_valence_band_top_percent": {"S 3p": 58, "Ag 4d": 33, "Ta 5d": 2, "the rest": 7}, "shares_within_0.3_eV_of_the_conduction_band_bottom_percent": {"S 3p": 19, "Ag 4d": 9, "Ta 5d": 7, "the rest": 66}, "shares_of_the_highest_filled_state_percent": {"S 3p": 57, "Ag 4d": 36, "Ta 5d": 1, "the rest": 7}, "shares_of_the_lowest_empty_state_percent": {"S 3p": 15, "Ag 4d": 10, "Ta 5d": 3, "the rest": 71}}, "ground_state": {"method": "r²SCAN", "program": "our DFT code", "energy_above_hull_meV_per_atom": 16, "magnetic_order": "none"}, "notes_on_the_results": {"notes": ["Part of Ta 5d lies far down, among the s bands, which pull its lower mark down to −9.4 eV, and can pull its centre too, which comes out at −3.66 eV, so neither is given as a value.", "The rest of the states lies in shells that aren't named, such as most elements' outer s, or in no orbital, as between the atoms. At the conduction-band bottom it is so large that the named shells are a poor description. Most metals' empty p shells aren't projected on, so their neighbours' counts and shares take in part of that weight.", "The remaining notes are on the crystal's structure and ground state.", "The crystal's relaxation began in space group P1 with 14 atoms in the primitive cell, and ended within 0.03 Å of the higher symmetry of space group Cm.", "Another structure of this formula, one from the Materials Project in space group Pc, lies 8 meV per atom below the crystal."]}, "run_times": {"this_property": ["Our DFT code, r²SCAN single point with density of states (14 atoms, 80 k-points, 810-point k-mesh for the density of states): 88 s on 16 vCPUs (AMD EPYC)."]}}